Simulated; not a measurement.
{"series": "Al(MeCp)Cl* (MeCp is methylcyclopentadienyl, C6H7), on the clean faces of conductors", "what_changes": "the face", "about": "These values are gathered from the members' own records, and the series may have further members that aren't given here. A pair of members is compared in the methods that have both. The methods disagree on it if two put it in opposite orders, each by more than any stated margin, and it's otherwise too close to tell if one is within that margin. Signs are counted likewise. A percentage is null where the mean size is within the margin. Agreement between methods doesn't show that they're right.", "quantities": [{"quantity": "the energy of Al(solid) + 6 CH4(g) + HCl(g) → Al(MeCp)Cl* + 9 H2(g), in eV", "methods_and_checks": ["Plane-wave PAW DFT. rev-vdW-DF2 made the structures and vibrations, from starts that learned potentials proposed, and r²SCAN+rVV10, optB88-vdW and RPBE are single points on those structures. optB88-vdW is close kin to rev-vdW-DF2, so their agreement shows little, and RPBE has no dispersion, so it binds large fragments too weakly. A star marks what is adsorbed. Each fragment is alone in its cell on a clean face, where a film that grows is crowded and rough. Energies are electronic, with no zero-point energy unless they say so. Against 9 binding energies of H, O and small molecules on Ru, Rh and Ir, derived from measurements, the mean absolute error was 0.33 eV (29% of the mean size) in rev-vdW-DF2, 0.49 (43%) in r²SCAN+rVV10, 0.33 (29%) in optB88-vdW and 0.29 (25%) in RPBE. In rev-vdW-DF2, all of them were too strong. RPBE's error is mostly that of NH₃ and two alkanes, which it binds too weakly or not at all. In rev-vdW-DF2, 7 differences between them of over 0.2 eV (0.61 on average) were 25% off, and 100% had the right sign. So rev-vdW-DF2 missed our pass mark (0.2 eV and 25%, with differences under 50% off and 85% right in sign). Trends between faces are barely tested. No measured case had a halogen, a precursor or a large ligand, or was on Mo or a compound. In all 26 whole reactions that were checked against tabulated enthalpies (of metal halides, carbonyls and RuO₄), all four methods put the way from the gaseous precursor to the film too far uphill, by a mean 1.6 to 1.9 eV a molecule (47% to 57% of the mean size). Their spread doesn't show this error, and how it's shared among the steps is unknown."], "members": [{"member": "Al₃Sc(111)", "rev-vdW-DF2": 3.79, "r²SCAN+rVV10": 4.55, "optB88-vdW": 3.55, "RPBE": 5.75}, {"member": "D0₂₃-ZrAl₃(110)", "rev-vdW-DF2": 3.53, "r²SCAN+rVV10": 4.29, "optB88-vdW": 3.38, "RPBE": 5.47}], "agreement": {"margin": 0.05, "all methods but RPBE": {"on_each_member's_sign": {"agree": 2, "disagree": 0}, "on_each_pair's_order": {"agree": 1, "disagree": 0}}, "all methods": {"on_each_member's_sign": {"agree": 2, "disagree": 0}, "on_each_pair's_order": {"agree": 1, "disagree": 0}}, "r²SCAN+rVV10 against rev-vdW-DF2": {"on_each_member's_sign": {"agree": 2, "disagree": 0}, "on_each_pair's_order": {"agree": 1, "disagree": 0}, "mean_difference": 0.76, "mean_absolute_difference_as_percent_of_the_mean_size": 20.8, "mean_absolute_difference_in_changes_between_members_as_percent_of_their_mean_size": 0.0}, "optB88-vdW against rev-vdW-DF2": {"on_each_member's_sign": {"agree": 2, "disagree": 0}, "on_each_pair's_order": {"agree": 1, "disagree": 0}, "mean_difference": -0.195, "mean_absolute_difference_as_percent_of_the_mean_size": 5.3, "mean_absolute_difference_in_changes_between_members_as_percent_of_their_mean_size": 34.6}, "RPBE against rev-vdW-DF2": {"on_each_member's_sign": {"agree": 2, "disagree": 0}, "on_each_pair's_order": {"agree": 1, "disagree": 0}, "mean_difference": 1.95, "mean_absolute_difference_as_percent_of_the_mean_size": 53.3, "mean_absolute_difference_in_changes_between_members_as_percent_of_their_mean_size": 7.7}}}]}